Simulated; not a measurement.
{"title": "an adsorbed WI₂ taking I from the terrace, and leaving as WI₃, on W(110) with 4 I on the cell's terrace", "sort": "a metal adatom's uptake of a ligand, and its desorption", "process": "chemical etching, by neutral molecules or atoms in a vacuum, with no ions, light or solvent", "equation": "*WI₂ + *I → WI₃(g)", "notation": "A star marks an atom or group that is bound to the metal, and (g) one molecule in the gas. The adatom is written with every ligand that touches it, whether or not that also touches the terrace.", "surface": "W(110), with one W adatom as *WI₂, and 4 further I on the terrace in each cell (3.5 per nm²). A learned potential relaxed 240 arrangements, and DFT 3 of the lowest that have just those ligands on the adatom, a further I near it and a whole terrace. The lowest that kept those ligands and the terrace in DFT is used, and another form may be lower.", "series": [{"series": "A metal's adatom takes a ligand from the terrace and desorbs (the element that it takes: I; the atoms of that element that it already has: 2; its other ligands, which are O atoms: 0; the atoms of that element on the cell's terrace: 4)", "what_changes": "the metal and its face", "here": "W on W(110)"}, {"series": "A metal's adatom takes a ligand from the terrace and desorbs (the metal and its face: W on W(110); the atoms of that element that it already has: 2; its other ligands, which are O atoms: 0; the atoms of that element on the cell's terrace: 4)", "what_changes": "the element that it takes", "here": "I"}, {"series": "A metal's adatom takes a ligand from the terrace and desorbs (the metal and its face: W on W(110); the element that it takes: I; its other ligands, which are O atoms: 0; the atoms of that element on the cell's terrace: 4)", "what_changes": "the atoms of that element that it already has", "here": 2}, {"series": "A metal's adatom takes a ligand from the terrace and desorbs (the metal and its face: W on W(110); the element that it takes: I; the atoms of that element that it already has: 2; its other ligands, which are O atoms: 0)", "what_changes": "the atoms of that element on the cell's terrace", "here": 4}], "method": {"slab": "The slab was cut from the bulk crystal, with 4 atomic layers. The lowest 2 are held at the bulk's places. For this record DFT relaxed all but the 32 held atoms of the slab's 71 (W₆₅I₆), in a periodic cell of 10.95 by 10.95 Å at 109° (1.13 nm²) that is 25 Å high.", "dft": "Plane-wave PAW DFT, with a cutoff of 510 eV (around which the plane waves fade out), a 3×3 mesh of k-points centred on Γ, Gaussian smearing of 0.2 eV and a dipole correction. Each gas is one molecule in a box, at the same cutoff. Structures were converged on r²SCAN+rVV10's own forces, to 0.03 eV/Å unless a doubt says otherwise, by our optimiser, in which a learned potential only chooses the next point. Each energy is then a single point with a search for lower electronic states, magnetic ones included. The values in rev-vdW-DF2 and RPBE are such single points on r²SCAN+rVV10's structures, and not those methods' own minima or saddles. RPBE has no dispersion term, so can put a state that dispersion binds, as it does a large adsorbed molecule, far too high.", "search": "Paths were searched with the potential PET-MAD (PET-MAD-S 1.6, learned from r²SCAN without spin), with D3(BJ) added. From 6 choices of reacting atoms it relaxed 331 poses with the bonds half made, tried to climb from 16 of them to saddles, and drove the bonds from 30 other starts, and found 36 paths, repeats included. The choices were of these sorts: with I pulled along the terrace; with I pulled off the terrace. 5 of the lowest paths were then tried in DFT. The record gives the lowest, preferring those without side reactions. A lower path, or another reaction altogether, may exist. Beside those counts, a second search from 30 new starts, with another learned potential, offered DFT two further paths.", "zero_point_terms": "They are harmonic, from the vibrations of 9 atoms at and around the reacting bonds, with all the others held.", "warnings": "The optimiser's points go through the program's interface for dynamics, which can warn of a trajectory's energy whenever the search jumps to an unrelated structure. A real change of electronic state at a given structure shows against its single point, and is then listed as a doubt."}, "known_errors": ["This sort of step hasn't been checked against measurements. In a related check of 14 measured bonds of H, O, Cl and I atoms to metals, r²SCAN+rVV10 overbound by a mean 12% (28% in the four with a halogen), where RPBE erred by 5%.", "In 25 such steps whose site and path were searched again, from other seeds and harder, the barrier moved by a mean 0.09 eV (16%). It fell by 0.1 to 0.2 eV in four, and rose by 0.1 to 0.5 eV in six. ", "Energies are electronic ones, extrapolated to no smearing, with no zero-point, thermal or entropy terms and no spin–orbit coupling. They hold for this slab and coverage, and the slab's size wasn't varied for this case.", "The adatom stands for one that a step edge, an ion or earlier etching has supplied, and the cost of making it isn't included. Real metals often etch through a thicker reacted layer, or as dimers and trimers, which weren't calculated."], "doubts": ["The leaving molecule has an open shell, for which semilocal DFT without spin–orbit coupling is less sure. That bears only on the energies to the gas.", "Some of these results are doubtful; see the notes after them."], "reacting_bonds": {"mechanism_searched": "The adatom binds one more I, which may also stay bound to the terrace. The path ends at the adsorbed WI₃, if that has a minimum, and the desorption is then given only as an energy.", "bonds_to_form": ["W65–I70"], "bonds_free_to_break_or_stay": ["W55–I70", "W59–I70"]}, "outcome": "No saddle was found. The atoms were dragged into the product's bonding, and fell out of it when they were let go. So as far as it was followed, the step needs only the rise to the products apart. The rest of the way to the gas wasn't calculated. Another ligand's bond also changes on the way, so the path isn't that of this uptake alone.", "values": [{"quantity": "rise with no saddle", "definition": "The energy of the products apart less that of the surface before the step. r²SCAN+rVV10 found no saddle on the way. The other methods didn't test for one.", "eV": {"r²SCAN+rVV10": 7.44, "rev-vdW-DF2": 7.3, "RPBE": 4.91}, "agreement": "The slab's 2 methods with dispersion span 0.14 eV, or 2% of r²SCAN+rVV10's value.", "zero_point_term_to_add_eV": {"r²SCAN+rVV10": -0.03}}, {"quantity": "reaction energy", "definition": "The energy of the products apart less that of the surface before the step. It's negative where the step releases energy. The surface after is the lowest of 3 relaxed forms.", "eV": {"r²SCAN+rVV10": 7.44, "rev-vdW-DF2": 7.3, "RPBE": 4.91}, "agreement": "The slab's 2 methods with dispersion agree on the sign, and span 0.14 eV, or 2% of r²SCAN+rVV10's value. RPBE, without dispersion, has the same sign as r²SCAN+rVV10.", "zero_point_term_to_add_eV": {"r²SCAN+rVV10": -0.03}}, {"quantity": "reaction energy to the lowest adsorbed product found", "definition": "The energy of the lowest adsorbed product of a separate search, to which no path was calculated, less that of the surface before the step. In it the adatom is on 3 terrace atoms, and has I at 2.81 Å (on 3 terrace atoms), I at 2.82 Å (on 2 terrace atoms) and I at 2.92 Å (on 2 terrace atoms).", "eV": {"r²SCAN+rVV10": 0.54, "rev-vdW-DF2": 0.56, "RPBE": 0.65}, "agreement": "The slab's 2 methods with dispersion agree on the sign, and span 0.02 eV, or 4% of r²SCAN+rVV10's value. RPBE, without dispersion, has the same sign as r²SCAN+rVV10."}, {"quantity": "desorption energy from the lowest adsorbed product found", "definition": "The energy of the products apart less that of this adsorbed product. No barrier to it was searched for.", "eV": {"r²SCAN+rVV10": 6.9, "rev-vdW-DF2": 6.75, "RPBE": 4.26}, "agreement": "The slab's 2 methods with dispersion agree on the sign, and span 0.15 eV, or 2% of r²SCAN+rVV10's value. RPBE, without dispersion, has the same sign as r²SCAN+rVV10."}], "notes": ["In the surface after the step the other adsorbed I atoms are in the lowest arrangement that was relaxed for this record, so the energies to the gas include their rearranging."], "states": {"about": "All of these are r²SCAN+rVV10's, unless a key names another method. An atom's number is its place in the cell, and a bonded neighbour is any atom within about 1.3 times the sum of the covalent radii, which at a saddle can be a mere contact. Energies count from the surface before the step, with any arriving gas far away. Atoms' moments are Hirshfeld's. Where a molecule has no bound empty level, its LUMO is a state of its box. A d band's centre is taken from 10 eV below the Fermi level to 5 eV above. The dipole is the whole cell's, and is positive where its positive end is on top.", "in_order": [{"state": "the surface before the step", "is": "a minimum", "energy_eV": 0.0, "lengths_Å": {"W65–I70": 5.37, "W55–I70": 2.86, "W59–I70": 2.94}, "bonded_neighbours_Å": {"W55": "10 W at 2.67 to 3.18, I70 2.86", "W59": "10 W at 2.75 to 3.20, I70 2.94, I68 2.98", "W65": "W53 2.50, W52 2.51, W56 2.92, W49 2.92, I67 2.67, I66 2.68", "I70": "W54 2.79, W55 2.86, W59 2.94"}, "bader_charges_e": {"W55": 0.11, "W59": 0.11, "W65": 0.28, "I70": -0.41}, "work_function_eV": 4.09, "d_band_centres_from_the_fermi_level_eV": {"W55": -0.4, "W59": -0.49, "W65": -0.25}, "dipole_e_Å": 0.61}, {"state": "the path's start", "is": "a minimum", "energy_eV": 0.41, "lengths_Å": {"W65–I70": 3.62, "W55–I70": 2.84, "W59–I70": 2.8}, "other_bonds_since_the_reactants": "W50–W65, W52–I67, W52–I68, W53–I67 and W54–W65 formed, and W49–I66, W52–W65, W56–W65, W59–I68 and W65–I67 parted"}, {"state": "the path's end", "is": "no minimum, but the point to which the atoms were dragged", "energy_eV": 6.97, "lengths_Å": {"W65–I70": 2.58, "W55–I70": 5.1, "W59–I70": 5.11}, "other_bonds_since_the_reactants": "W52–I68 formed, and W49–W65, W49–I66, W52–W65, W53–W65, W54–I70, W56–W65, W56–I67 and W59–I68 parted"}, {"state": "the surface after the step", "is": "a minimum", "bonded_neighbours_Å": {"W55": "10 W at 2.68 to 3.16", "W59": "10 W at 2.68 to 3.18, I69 2.87"}, "bader_charges_e": {"W55": -0.01, "W59": 0.06}, "work_function_eV": 4.2, "dipole_e_Å": 0.55}, {"state": "the leaving gas", "is": "a molecule of WI₃", "lengths_Å": {"W65–I70": 2.58}, "bonded_neighbours_Å": {"W65": "I66 2.58, I67 2.58, I70 2.58", "I70": "W65 2.58"}, "bader_charges_e": {"W65": 1.09, "I70": -0.36}, "moments_muB": {"molecule": 3.0, "W65": 2.73}, "homo_lumo_gap_eV": {"r²SCAN+rVV10": 1.37}}]}, "structures": {"about": "Positions in Å of the reacting groups and the atoms that hold them, with the vacuum along +z. The minima and saddles are r²SCAN+rVV10's. The slab is periodic in its plane, so two bonded atoms may be printed a cell apart.", "the path's start": "W49 3.60 5.12 12.61; W50 2.78 7.68 12.77; W52 4.57 2.54 12.74; W53 6.36 5.22 12.79; W54 5.49 7.75 12.68; W55 4.52 10.37 12.66; W56 7.34 2.55 12.64; W59 7.33 10.34 12.61; W65 4.50 6.37 14.52; I66 4.10 6.29 17.18; I67 6.30 3.40 15.04; I70 5.99 9.64 14.97", "the surface after the step": "W49 3.63 5.17 12.65; W50 2.71 7.77 12.64; W52 0.88 12.93 12.64; W53 2.78 15.48 12.67; W54 5.46 7.77 12.65; W55 4.59 10.30 12.64; W56 3.67 12.91 12.67; W59 7.28 10.33 12.65"}, "notes_on_the_results": {"doubts": ["By the path's start, W65–I67 parted too. The equation doesn't show that, and the energies include it.", "By the path's end, W52–I68 formed too. The equation doesn't show that, and the energies include it.", "Another proposed path, which might be lower, came to nothing in DFT. It reacted in another way first."]}, "run_times": ["search for an adatom's site with the learned potential PET-MAD and D3(BJ), 2 runs (71 atoms): 281 to 514 s each on 16 vCPUs (AMD EPYC, Intel Xeon).", "r²SCAN+rVV10 relaxation, with the learned potential PET-MAD choosing the steps, 11 runs (67 to 71 atoms): 122 to 1,286 s each on 16 vCPUs (AMD EPYC, AMD EPYC 9755, Intel Xeon, Intel Xeon Platinum 8259CL).", "r²SCAN+rVV10 single point, with a search for lower electronic states, 13 runs (67 to 71 atoms): 507 to 1,747 s each on 16 vCPUs (AMD EPYC, AMD EPYC 9755, Intel Xeon, Intel Xeon 6975P-C, Intel Xeon Platinum 8259CL).", "r²SCAN+rVV10 relaxations of a molecule in the DFT code, from several shapes and spins (4 atoms): 1,594 s on 8 vCPUs (Intel Xeon).", "starts for a second search with the learned potential PET-MAD and D3(BJ), 3 runs (71 atoms): 237 to 272 s each on 8 vCPUs (AMD EPYC).", "searches for saddles and their ends with a learned potential, and not DFT, 3 runs (71 atoms): 15 to 61 s each on one shared H100.", "single points on a second search's paths with the learned potential PET-MAD and D3(BJ), 3 runs (71 atoms): 41 to 48 s each on 4 vCPUs (AMD EPYC).", "search for the step's paths with the learned potential PET-MAD and D3(BJ), 3 runs (71 atoms): 1,560 to 3,092 s each on 16 vCPUs (AMD EPYC).", "r²SCAN+rVV10 search for saddles and their ends in the DFT code, with the learned potential PET-MAD choosing the steps, 2 runs (71 atoms): 39,059 to 41,055 s each on 16 vCPUs (Intel Xeon, Intel Xeon 6975P-C).", "search for the lowest product with the learned potential PET-MAD and D3(BJ) (71 atoms): 74 s on 16 vCPUs (Intel Xeon).", "relaxations with the learned potential PET-MAD and D3(BJ) (67 atoms): 116 s on 8 vCPUs (Intel Xeon).", "r²SCAN+rVV10 relaxation of a molecule in the DFT code, with the learned potential PET-MAD choosing the steps, 3 runs (4 atoms): 57 to 87 s each on 8 vCPUs (AMD EPYC, AMD EPYC 9755, Intel Xeon).", "r²SCAN+rVV10 single point of a molecule in the DFT code, with a search for lower electronic states, 3 runs (4 atoms): 47 to 95 s each on 8 vCPUs (AMD EPYC 9755, Intel Xeon).", "rev-vdW-DF2 single point of a molecule in the DFT code, with a search for lower electronic states (4 atoms): 27 s on 8 vCPUs (AMD EPYC).", "RPBE single point of a molecule in the DFT code, with a search for lower electronic states (4 atoms): 16 s on 8 vCPUs (AMD EPYC).", "rev-vdW-DF2 single point, with a search for lower electronic states, 4 runs (67 to 71 atoms): 528 to 1,786 s each on 16 vCPUs (AMD EPYC 9755, Intel Xeon, Intel Xeon 6975P-C).", "RPBE single point, with a search for lower electronic states, 4 runs (67 to 71 atoms): 359 to 1,731 s each on 16 vCPUs (AMD EPYC 9755, Intel Xeon, Intel Xeon 6975P-C).", "r²SCAN+rVV10 force constants by finite differences in the DFT code, 4 runs (67 to 71 atoms): 796 to 3,287 s each on 16 vCPUs (AMD EPYC, AMD EPYC 9755, Intel Xeon Platinum 8488C).", "r²SCAN+rVV10 force constants by finite differences in the DFT code (4 atoms): 163 s on 8 vCPUs (AMD EPYC).", "r²SCAN+rVV10 search for saddles and their ends in the DFT code, with the learned potential PET-MAD choosing the steps (71 atoms): 51,017 s on 32 vCPUs (Intel Xeon 6975P-C).", "r²SCAN+rVV10 single point, with a search for lower electronic states, 2 runs (71 atoms): 360 to 514 s each on 32 vCPUs (AMD EPYC 9755, Intel Xeon 6975P-C)."]}